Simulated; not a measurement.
{"formula": "Ca3MgO4", "space_group": "Cmmm", "property": "infrared spectrum", "method": {"name": "r²SCAN, from the harmonic vibrations at Γ and the Born charges", "program": "dft", "known_error": "In our tests of r²SCAN on 200 measured infrared and Raman lines of 41 crystals, half of the frequencies were within 1.6% and nine in ten within 7%, soft ones worst, but no intensity was compared with a measurement."}, "notes": ["By symmetry, the optical modes are 2Ag + 2B1g + B2g + B3g, seen in Raman spectra alone; 4B1u + 5B2u + 5B3u, seen in infrared spectra alone; and Au, seen in neither.", "Only a few kinds of bond are examined in naming a mode's motion, so it may also stretch others.", "The lines are at their harmonic, transverse frequencies. Stability away from Γ wasn't calculated. Intensities are areas, averaged over directions and for a mole of the formula as it's written. A relative one has the largest as 100, and is null where symmetry forbids the line. Brackets give the direction of the field that is absorbed. Only the main shares of the kinetic energy are given.", "The remaining notes are on the crystal's structure and ground state.", "The gap in r²SCAN is typically 20 to 30% too narrow, by our tests."], "caution": "Some of these results are doubtful; see the notes after them.", "structure": {"cell": {"a": 6.602, "b": 9.329, "c": 3.302}, "sites": [["Ca", "2a", 0, 0, 0], ["Ca", "4f", 0.25, 0.25, 0.5], ["Mg", "2b", 0.5, 0, 0], ["O", "4h", 0.2641, 0, 0.5], ["O", "4i", 0, 0.2577, 0]], "relaxed_in": "r²SCAN", "starting_structure": "a calculated one from the Alexandria database"}, "values": {"infrared_active_lines": 14, "strongest_line_cm-1": 235, "its_intensity_km_per_mol": 955, "total_intensity_km_per_mol": 5510, "highest_polar_longitudinal_frequency_cm-1": 608, "lines": [{"frequency_cm-1": 135, "symmetry": "B1u (∥ c)", "relative_intensity": 21, "raman_active": false, "kinetic_energy": "Mg 63%, Ca 23%", "motion": "stretches Mg–O"}, {"frequency_cm-1": 172, "symmetry": "B2u (∥ b)", "relative_intensity": 20, "raman_active": false, "kinetic_energy": "Mg 53%, Ca 36%", "motion": "stretches Mg–O"}, {"frequency_cm-1": 179, "symmetry": "B3u (∥ a)", "relative_intensity": 3, "raman_active": false, "kinetic_energy": "Ca 86%"}, {"frequency_cm-1": 211, "symmetry": "Au", "relative_intensity": null, "raman_active": false, "kinetic_energy": "Ca 100%"}, {"frequency_cm-1": 216, "symmetry": "B1u (∥ c)", "relative_intensity": 8, "raman_active": false, "kinetic_energy": "Ca 72%, Mg 22%"}, {"frequency_cm-1": 227, "symmetry": "B3u (∥ a)", "relative_intensity": 57, "raman_active": false, "kinetic_energy": "Mg 45%, Ca 35%, O 20%", "motion": "stretches Mg–O and Ca–O"}, {"frequency_cm-1": 235, "symmetry": "B2u (∥ b)", "relative_intensity": 100, "raman_active": false, "kinetic_energy": "Ca 48%, O 47%", "motion": "stretches Ca–O"}, {"frequency_cm-1": 237, "symmetry": "Ag", "relative_intensity": null, "raman_active": true, "kinetic_energy": "O 100%"}, {"frequency_cm-1": 240, "symmetry": "B3u (∥ a)", "relative_intensity": 54, "raman_active": false, "kinetic_energy": "O 57%, Ca 40%"}, {"frequency_cm-1": 244, "symmetry": "B2g", "relative_intensity": null, "raman_active": true, "kinetic_energy": "O 100%"}, {"frequency_cm-1": 248, "symmetry": "B1u (∥ c)", "relative_intensity": 91, "raman_active": false, "kinetic_energy": "O 68%, Ca 30%", "motion": "stretches Ca–O"}, {"frequency_cm-1": 345, "symmetry": "B2u (∥ b)", "relative_intensity": 38, "raman_active": false, "kinetic_energy": "Ca 69%, O 18%"}, {"frequency_cm-1": 368, "symmetry": "B3u (∥ a)", "relative_intensity": 68, "raman_active": false, "kinetic_energy": "O 66%, Ca 30%", "motion": "stretches Ca–O"}, {"frequency_cm-1": 379, "symmetry": "B1u (∥ c)", "relative_intensity": 73, "raman_active": false, "kinetic_energy": "O 82%, Ca 17%", "motion": "stretches Ca–O"}, {"frequency_cm-1": 381, "symmetry": "B3g", "relative_intensity": null, "raman_active": true, "kinetic_energy": "O 100%", "motion": "stretches Ca–O"}, {"frequency_cm-1": 388, "symmetry": "B1g", "relative_intensity": null, "raman_active": true, "kinetic_energy": "O 100%", "motion": "stretches Ca–O"}, {"frequency_cm-1": 397, "symmetry": "B2u (∥ b)", "relative_intensity": 7, "raman_active": false, "kinetic_energy": "Ca 81%"}, {"frequency_cm-1": 419, "symmetry": "B3u (∥ a)", "relative_intensity": 11, "raman_active": false, "kinetic_energy": "Ca 51%, Mg 32%, O 17%"}, {"frequency_cm-1": 458, "symmetry": "Ag", "relative_intensity": null, "raman_active": true, "kinetic_energy": "O 100%"}, {"frequency_cm-1": 463, "symmetry": "B2u (∥ b)", "relative_intensity": 26, "raman_active": false, "kinetic_energy": "O 80%", "motion": "stretches Ca–O"}, {"frequency_cm-1": 536, "symmetry": "B1g", "relative_intensity": null, "raman_active": true, "kinetic_energy": "O 100%", "motion": "stretches Ca–O"}]}, "ground_state": {"method": "r²SCAN", "program": "dft", "energy_above_hull_meV_per_atom": 85, "magnetic_order": "none"}, "notes_on_the_results": {"notes": ["The second strongest line, at 248 cm⁻¹, is 91% as strong as the strongest, so a small error could make them change places.", "The Born charges, as means over directions and each element's atoms, are 2.32 for Ca, 2.14 for Mg and −2.27 for O."]}, "run_times": {"this_property": ["r²SCAN DFPT Γ-point phonons, permittivity and Born charges with their ground state (8 atoms, 96 k-points, further k-points of its own for the field's response): 14 s on 16 vCPUs (AMD EPYC)."]}}